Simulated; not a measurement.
{"formula": "CaPbInCl5", "space_group": "C2/c", "property": "Bader charges", "method": {"name": "r²SCAN+rVV10, with Bader's analysis of the density", "program": "our DFT code", "known_error": "In our tests on over 100 crystals, our DFT code's and VASP's mean charges of an element differed by 0.01 e in the median, and by about 0.3 e at most, in perchlorates, where our DFT code's match a calculation with all the electrons."}, "notes": ["Sites are numbered by element in the order of the structure's list, and are given only where an element's atoms differ by 0.05 e or more.", "A Bader charge is not an oxidation state: in a salt it's usually smaller, and in an alloy it also counts how the atoms share the space.", "Our own script averages the atoms' charges, and gives any maximum of the density on a bond between two like atoms of a non-metal or metalloid to those atoms.", "The values leave out spin–orbit coupling.", "The remaining notes are on the crystal's structure and ground state.", "Without spin–orbit coupling, the gap in r²SCAN+rVV10 of a halide of Tl or Pb is typically about 10% too narrow.", "With spin–orbit coupling a gap in r²SCAN+rVV10 is usually too narrow, so it needn't be nearer the real one than the gap without."], "structure": {"cell": {"a": 10.081, "b": 11.288, "c": 9.817, "beta": 113.26}, "sites": [["Ca", "4c", 0.25, 0.25, 0], ["Pb", "4e", 0, 0.5119, 0.25], ["In", "4e", 0, 0.068, 0.25], ["Cl", "4e", 0, 0.7983, 0.25], ["Cl", "8f", 0.0367, 0.3424, 0.0717], ["Cl", "8f", 0.1983, 0.0283, 0.0768]], "relaxed_in": "r²SCAN+rVV10", "starting_structure": "a calculated one from the Alexandria database"}, "values": {"mean_charges_e": {"Ca": 1.6, "Pb": 1.31, "In": 0.82, "Cl": -0.75}, "charges_of_unlike_sites_e": {"Cl1": -0.78, "Cl2": -0.73, "Cl3": -0.75}, "mean_basin_volumes_Å3": {"Ca": 13.4, "Pb": 24.7, "In": 32.9, "Cl": 33.8}}, "ground_state": {"method": "r²SCAN+rVV10", "program": "our DFT code", "energy_above_hull_meV_per_atom": 99, "magnetic_order": "none"}, "notes_on_the_results": {"notes": ["The basins leave out 7% of the cell, where the density is under 0.001 electrons per bohr³."]}, "run_times": {"this_property": ["Our DFT code, r²SCAN+rVV10 single point with Bader charges (16 atoms, 96 k-points): 22 s on 16 vCPUs (Intel Xeon)."]}}